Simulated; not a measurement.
{"property": "core-level binding energies and their shifts (XPS)", "surface": "bare TiN(100)", "species": "AlEt3 (triethylaluminium), adsorbed whole. Its Al is bonded to 1 N of the surface; 1 of its C is bonded to 1 Ti of the surface.", "structure_from": "r²SCAN+rVV10 in our DFT code relaxed it, after a search with a learned potential. It's the lowest structure found in which the adsorbate stays whole, and its reactions, which may lead lower, weren't searched for. In that functional it lies at -2.32 eV from the clean slab and the free adsorbate.", "series": ["Core levels after adsorption of compounds of Al on bare TiN(100), changing the ligands", "Core levels after adsorption of AlEt3 on the metals, nitrides and oxides that meet in selective deposition, changing the surface"], "slab": "The slab was cut from the bulk crystal, with 4 atomic layers. The lowest 2 are held at the bulk's places. Here its cell has 52 Ti, 52 N, Al, 6 C and 15 H in all, on 1.16 nm², which makes 0.86 of the added species per nm².", "definition": "A binding energy is the energy that takes one electron out of that atom's core shell, with the other electrons relaxed and the nuclei held, as in the main line of an X-ray photoelectron spectrum (XPS). It counts from the Fermi level. For a shift from a gas, the clean face's work function is added. A shift is this line less the other, so that a positive one is a higher binding energy. Its initial-state part is the change in the depth of the shell's Kohn–Sham level without a hole, and its final-state part is the rest, which is negative where the hole is better screened. Satellites, multiplets and vibrations are left out.", "method": "Plane-wave PAW DFT in VASP 6.6.1, in r²SCAN, RPBE and PBEsol, all on that one structure, with a cutoff of 450 eV, real-space projectors, Gaussian smearing of 0.15 eV, a Γ-centred 3×3 mesh, and the Coulomb kernel cut off across the vacuum. The PAW files are Ti_sv, N_GW, Al_GW, C and H. Each energy is the difference of two self-consistent total energies, with and without the hole (ΔSCF). The hole is spherical and has no spin, and the rest of the core is frozen. The runs have no spin. The electron goes to the Fermi level. Our own classical correction, for a charge and its mirror image with the calculated dipole, takes out the repulsion of the hole's periodic images. Charges are Bader's, from critic2, and count the hole's own. They're only a rough guide to a shift, since a hole makes its atom's basin swell, and the border between two atoms of one element moves easily. So a species' gain of Bader electrons overstates what the hole draws from the slab, most of all where its atom is bonded to the surface. A bond here is a distance within about 0.4 Å of the sum of two covalent radii.", "scale": "The calculation gives only differences, so each functional is made to match one measured line of each element, which no shift depends on: Al 2p3/2 at 72.7 eV from the Fermi level in aluminium (as given by Preobrajenski et al., 2021); C 1s at 290.84 eV in CH4 gas (as given by Wang and Chong, 2025); Ti 2p3/2 at 453.8 eV from the Fermi level in titanium (as given by the X-Ray Data Booklet); N 1s at 405.52 eV in NH3 gas (as given by Jana and Herbert, 2023).", "known_errors": "Our lab check was on faces of metals, clean and with atoms or small molecules. r²SCAN missed 19 measured shifts of the substrate's own top atoms by 0.07 eV on average, or 20% of their mean size (RPBE by 0.06 eV and PBEsol by 0.06 eV), and by 0.1 at most, and had the right sign in 15 of the 15 of 0.2 eV or more. It missed 34 binding energies by 0.20 eV on average, or 0.05% (RPBE by 0.26 eV and PBEsol by 0.27 eV), and by 0.7 at most. In a change of those from one species or surface to another it missed by 0.29 eV, or 23% of the changes' mean size. That met our own marks. It had no case like this one, with such a species on this sort of substrate, so these values' errors may be larger. The scale of Al and Ti is set in a metallic crystal, and carries over to other materials less well. On such scales r²SCAN's binding energies of gases were off from measurements by -0.1 to +0.1 eV for Sn, -1.2 to -0.3 eV for Ti, -1.1 to -0.3 eV for Cr, +0.3 to +0.4 eV for Fe and +0.2 to +0.9 eV for Co (at most 0.3%), and no other element was tested. A distance between such a line and another element's has that error too, and shifts between like compounds should be surer. On the molecules by which we chose the PAW files, r²SCAN's shifts differed on average from those of all-electron PySCF, whose whole core relaxes, by 0.15 eV for Al (6%; 6 molecules; 0.09 eV in the final-state part alone), 0.05 eV for C (1%; 10 molecules; 0.03 eV in the final-state part alone), 0.09 eV for Ti (3%; 3 molecules; 0.10 eV in the final-state part alone) and 0.04 eV for N (1%; 8 molecules; 0.02 eV in the final-state part alone). In tests on Al, Cu or Ru, a line moved by 0.02 eV on average and 0.07 at most with the holes twice as far apart, at the same coverage (6 holes, in PBEsol); by 0.01 eV on average and 0.02 at most with a finer k-mesh (6 holes, in PBEsol); by 0.04 eV on average and 0.14 at most with a cutoff of 600 eV and exact projectors (6 holes, in r²SCAN). At the top of a tall species the holes' distance moved one by 0.11 eV. No thicker slab of a metal was tested. No shift of a surface species from a free molecule was checked against measurements, and such a one also has the error of the face's vacuum level. The lines are for this coverage, and include the field of the species in the other cells. In three PBEsol tests outside metals, a quarter of the coverage moved a line by 0.14 to 0.37 eV, or 14 to 27% of the species' change to the vacuum level. A line also depends on its structure: bonds 0.02 Å shorter moved one molecule's Hf 4f by 0.22 eV.", "substrate": {"about": "Its own lines are of a hole in a supercell of 128 atoms of the bulk crystal, at the slab's calculated lattice. The scales' crystals have lattices of their own, so even a pure metal's line can differ a little from the one that sets its scale.", "binding_energy_eV": {"Ti 2p3/2": {"r²SCAN": 454.73, "RPBE": 454.75, "PBEsol": 454.76}, "N 1s": {"r²SCAN": 397.22, "RPBE": 397.22, "PBEsol": 397.43}}, "clean_face's_work_function_eV": {"r²SCAN": 2.71, "RPBE": 2.63, "PBEsol": 2.91}, "work_function_with_the_species_in_r²SCAN_eV": 2.94}, "lines": [{"line": "Al 2p3/2", "atom": "Al1", "which_is": "Al in AlEt3, bonded to 3 C, and to N of the surface", "atoms_like_it_with_itself": 1, "bond_lengths_ang": {"C": [2.0, 2.02, 2.06], "surface N": [1.93]}, "height_over_the_clean_face's_outermost_heavy_atom_ang": 2.0, "doubt": "With a hole in every cell the work function is under 2 eV, so the species probably draws too many electrons. In one such test, putting the holes twice as far apart cut those by 30%, and the line by 0.11 eV.", "binding_energy_eV": {"r²SCAN": 73.43, "RPBE": 73.36, "PBEsol": 73.21}, "shifts": [{"from": "free AlEt3's Al bonded to 3 C", "eV": {"r²SCAN": -2.77, "RPBE": -2.86, "PBEsol": -2.76}, "initial-state_part_in_r²SCAN_eV": -0.52, "final-state_part_in_r²SCAN_eV": -2.25}], "in_r²SCAN": {"bader_charge_without_and_with_the_hole_e": [2.29, 2.29], "species'_gain_of_bader_electrons_with_the_hole": 0.5, "correction_for_the_hole's_images_already_included_eV": -0.04}}, {"line": "C 1s", "atom": "C2", "which_is": "C in AlEt3, bonded to 2 H, C and Al, and to Ti of the surface", "atoms_like_it_with_itself": 1, "bond_lengths_ang": {"H": [1.09, 1.11], "C": [1.53], "Al": [2.06], "surface Ti": [2.59]}, "height_over_the_clean_face's_outermost_heavy_atom_ang": 2.5, "doubt": "With a hole in every cell the work function is under 2 eV, so the species probably draws too many electrons. In one such test, putting the holes twice as far apart cut those by 30%, and the line by 0.11 eV.", "binding_energy_eV": {"r²SCAN": 284.69, "RPBE": 284.64, "PBEsol": 284.65}, "shifts": [{"from": "free AlEt3's C bonded to 2 H, C and Al", "eV": {"r²SCAN": -1.96, "RPBE": -2.06, "PBEsol": -1.92}, "initial-state_part_in_r²SCAN_eV": 0.14, "final-state_part_in_r²SCAN_eV": -2.1}], "in_r²SCAN": {"bader_charge_without_and_with_the_hole_e": [-0.67, -1.31], "species'_gain_of_bader_electrons_with_the_hole": 0.36, "correction_for_the_hole's_images_already_included_eV": -0.05}}, {"line": "C 1s", "atom": "C3", "which_is": "C in AlEt3, bonded to 2 H, C and Al", "atoms_like_it_with_itself": 2, "bond_lengths_ang": {"H": [1.1, 1.11], "C": [1.54], "Al": [2.0]}, "height_over_the_clean_face's_outermost_heavy_atom_ang": 2.8, "doubt": "With a hole in every cell the work function is under 2 eV, so the species probably draws too many electrons. In one such test, putting the holes twice as far apart cut those by 30%, and the line by 0.11 eV.", "binding_energy_eV": {"r²SCAN": 284.57, "RPBE": 284.52, "PBEsol": 284.51}, "shifts": [{"from": "free AlEt3's C bonded to 2 H, C and Al", "eV": {"r²SCAN": -2.09, "RPBE": -2.18, "PBEsol": -2.07}, "initial-state_part_in_r²SCAN_eV": -0.17, "final-state_part_in_r²SCAN_eV": -1.92}], "in_r²SCAN": {"bader_charge_without_and_with_the_hole_e": [-0.67, -1.31], "species'_gain_of_bader_electrons_with_the_hole": 0.38, "range_of_the_like_atoms'_initial-state_shifts_from_this_one_eV": [0.0, 0.11], "correction_for_the_hole's_images_already_included_eV": -0.08}}, {"line": "C 1s", "atom": "C4", "which_is": "C in AlEt3, bonded to 3 H and C", "atoms_like_it_with_itself": 3, "bond_lengths_ang": {"H": [1.09, 1.09, 1.09], "C": [1.54]}, "height_over_the_clean_face's_outermost_heavy_atom_ang": 3.3, "doubt": "With a hole in every cell the work function is under 2 eV, so the species probably draws too many electrons. In one such test, putting the holes twice as far apart cut those by 30%, and the line by 0.11 eV.", "binding_energy_eV": {"r²SCAN": 285.7, "RPBE": 285.61, "PBEsol": 285.53}, "shifts": [{"from": "free AlEt3's C bonded to 3 H and C", "eV": {"r²SCAN": -1.94, "RPBE": -2.06, "PBEsol": -1.94}, "initial-state_part_in_r²SCAN_eV": -0.13, "final-state_part_in_r²SCAN_eV": -1.81}], "in_r²SCAN": {"bader_charge_without_and_with_the_hole_e": [-0.04, -1.12], "species'_gain_of_bader_electrons_with_the_hole": 0.45, "range_of_the_like_atoms'_initial-state_shifts_from_this_one_eV": [-0.02, 0.25], "correction_for_the_hole's_images_already_included_eV": -0.06}}, {"line": "Ti 2p3/2", "atom": "Ti5", "which_is": "surface Ti bonded to 5 N, and to C of the species", "atoms_like_it_with_itself": 1, "bond_lengths_ang": {"N": [2.05, 2.06, 2.12, 2.14, 2.2], "species C": [2.59]}, "height_over_the_clean_face's_outermost_heavy_atom_ang": -0.1, "binding_energy_eV": {"r²SCAN": 454.78, "RPBE": 454.78, "PBEsol": 454.78}, "shifts": [{"from": "the substrate's own line", "eV": {"r²SCAN": 0.05, "RPBE": 0.03, "PBEsol": 0.03}, "initial-state_part_in_r²SCAN_eV": 0.12, "final-state_part_in_r²SCAN_eV": -0.07}], "in_r²SCAN": {"bader_charge_without_and_with_the_hole_e": [1.81, 1.43], "correction_for_the_hole's_images_already_included_eV": 0.0}}, {"line": "N 1s", "atom": "N6", "which_is": "surface N bonded to 5 Ti, and to Al of the species", "atoms_like_it_with_itself": 1, "bond_lengths_ang": {"Ti": [2.18, 2.18, 2.19, 2.19, 2.2], "species Al": [1.93]}, "height_over_the_clean_face's_outermost_heavy_atom_ang": 0.1, "binding_energy_eV": {"r²SCAN": 397.18, "RPBE": 397.15, "PBEsol": 397.35}, "shifts": [{"from": "the substrate's own line", "eV": {"r²SCAN": -0.04, "RPBE": -0.06, "PBEsol": -0.08}, "initial-state_part_in_r²SCAN_eV": -0.14, "final-state_part_in_r²SCAN_eV": 0.1}], "in_r²SCAN": {"bader_charge_without_and_with_the_hole_e": [-2.01, -1.63], "correction_for_the_hole's_images_already_included_eV": 0.0}}], "agreement_of_the_functionals": {"shifts_whose_sign_they_agree_on": 4, "shifts_whose_sign_they_disagree_on": 0, "other_shifts_within_0.1_eV_of_zero_in_one_or_more": 2, "their_mean_span": "0.09 eV, or 6% of the shifts' mean size"}, "clean_face's_top_atoms'_binding_energies_in_r²SCAN_eV": ["N bonded to 5 Ti, 0.0 Å deep: 396.83", "Ti bonded to 5 N, 0.2 Å deep: 454.80", "N bonded to 6 Ti, 2.2 Å deep: 397.44", "Ti bonded to 6 N, 2.2 Å deep: 454.55"], "structure": {"about": "In Å, with z along the outward normal. The atoms with lines are numbered, and the rest of the species and the slab's nearest atoms follow.", "cell_ang": [[10.77, 0.0, 0.0], [0.0, 10.77, 0.0], [0.0, 0.0, 22.0]], "atoms": ["Al1 0.00 0.00 0.00", "C2 -0.52 1.93 0.51", "C3 -1.37 -1.19 0.84", "C4 2.09 -1.68 1.29", "Ti5 -0.40 1.83 -2.07", "N6 0.01 -0.33 -1.91", "C -1.57 -0.85 2.32", "H -2.24 -1.56 2.83", "H -0.62 -0.88 2.87", "H -1.98 0.15 2.46", "H -2.36 -1.18 0.35", "H -1.05 -2.24 0.74", "C -1.95 2.37 0.85", "H -2.69 1.58 0.70", "H -2.05 2.72 1.89", "H -2.25 3.23 0.23", "H 0.09 2.80 0.24", "H -0.05 1.63 1.46", "C 1.87 -0.28 0.69", "H 1.35 -1.90 2.06", "H 1.99 -2.46 0.52", "H 3.08 -1.80 1.74", "H 2.77 -0.03 0.09", "H 1.95 0.47 1.50", "N -0.81 3.84 -2.01", "N -0.39 1.75 -4.13", "N 1.69 2.18 -2.00", "N -2.48 1.33 -2.02", "Ti 0.02 -0.31 -4.08", "Ti -2.12 -0.76 -2.11", "Ti 0.43 -2.46 -2.14", "Ti 2.16 0.08 -2.08", "Ti -2.89 3.40 -2.14", "N 4.17 0.50 -1.99", "N 2.51 -2.00 -2.02", "N -1.64 -2.82 -2.01", "Ti -0.81 3.80 -4.14", "N -4.13 -1.16 -1.98", "Ti 1.66 2.14 -4.13", "Ti -2.45 1.33 -4.14", "Ti 1.28 4.25 -2.15", "N -2.05 -0.74 -4.12", "N 0.43 -2.39 -4.13", "N 2.09 0.09 -4.12", "Ti 2.93 -4.05 -2.15", "Ti 4.60 -1.58 -2.14", "N -3.30 5.47 -1.99", "N 0.85 -4.47 -1.98"]}, "run_times": ["the ground state of a slab in VASP, in PBEsol and then RPBE and then r²SCAN (126 atoms): 3,204 s on 16 vCPUs (AMD EPYC).", "a core hole of a slab in VASP, in PBEsol and then RPBE and then r²SCAN, 6 runs (126 atoms): 2,270 to 4,639 s each on 16 vCPUs (AMD EPYC, Intel Xeon)."]}